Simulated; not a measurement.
{"formula": "YSF", "space_group": "P6_3/mmc", "property": "orbital make-up of the electronic states", "method": {"name": "r²SCAN, with Löwdin's projections of the states", "program": "our DFT code", "known_error": "In our tests on 61 crystals, our DFT code and VASP agreed within 0.05 eV on a centre and 1 point on a share nine times in ten, but another choice of orbitals often changes a share by 10 to 60% of itself, and typically moves a centre by 0.1 eV, or by 0.3 for an early metal's d and 0.7 for a metal's p."}, "notes": ["Our DFT code projects the states on free atoms' orbitals, made orthogonal by Löwdin's method, and our own script averages over energy, so counts and shares are approximate.", "A shell's centre is the mean energy of the middle 80% of its filled states, over all its element's atoms, and its marks are the means around their 10% and 90% points. Its count includes its share of the bonds, so a formally empty shell has one too.", "What a shell has below the lowest energy that is counted, as in the 2s bands of N, O and F, is left out, so its count can be short.", "Energies are from the valence-band top, and states are counted down to −12 eV. A shell may have gaps between its marks, so its centre is a mean and needn't be a level. Weight in a distant band can pull a mark far out, and the centre too.", "The shares of the highest filled and the lowest empty state are means over any states that are degenerate with them. Those within 0.3 eV can differ, since a flatter band nearby can outweigh that state.", "The rest of the states lies in shells that aren't named, such as most elements' outer s, or in no orbital, as between the atoms. Most metals' empty p shells aren't projected on, so their neighbours' counts and shares take in part of that weight.", "The d shell of Y is wide enough to take in part of the neighbours' states, so its weight in the filled states can be too high.", "The remaining notes are on the crystal's structure and ground state.", "A real form can lie above another if it is made at high pressure or temperature. DFT can also misrank two forms, as r²SCAN puts rutile above anatase, and hcp Co above bcc.", "The gap in r²SCAN is typically 20 to 30% too narrow, by our tests."], "caution": "The crystal's structure or ground state is in some doubt; see the notes after the results.", "values": {"filled_shells": {"Y 4d": {"electrons_per_atom": 1.4, "centre_eV": -3.38, "lower_mark_eV": -10.2, "upper_mark_eV": -1.2}, "S 3p": {"electrons_per_atom": 4.8, "centre_eV": -1.52, "lower_mark_eV": -2.6, "upper_mark_eV": -0.6}, "F 2p": {"electrons_per_atom": 5.6, "centre_eV": -4.46, "lower_mark_eV": -6.1, "upper_mark_eV": -3.2}}, "shares_within_0.3_eV_of_the_valence_band_top_percent": {"S 3p": 94, "Y 4d": 5, "the rest": 2}, "shares_within_0.3_eV_of_the_conduction_band_bottom_percent": {"Y 4d": 84, "S 3p": 7, "F 2p": 1, "the rest": 9}, "shares_of_the_highest_filled_state_percent": {"S 3p": 99, "the rest": 1}, "shares_of_the_lowest_empty_state_percent": {"Y 4d": 86, "S 3p": 5, "the rest": 9}}, "structure": {"cell": {"a": 4.039, "c": 16.784}, "sites": [["Y", "2a", 0, 0, 0], ["Y", "2c", "1/3", "2/3", 0.25], ["S", "4f", "1/3", "2/3", 0.0861], ["F", "2b", 0, 0, 0.25], ["F", "2d", "1/3", "2/3", 0.75]], "relaxed_in": "r²SCAN", "starting_structure": "a measured one from the Crystallography Open Database"}, "ground_state": {"method": "r²SCAN", "program": "our DFT code", "energy_above_hull_meV_per_atom": 40, "magnetic_order": "none"}, "notes_on_the_results": {"notes": ["The remaining notes are on the crystal's structure and ground state.", "The crystal lies 40 meV per atom above another structure of this formula, one from the Materials Project in space group P4/nmm."]}, "run_times": {"this_property": ["Our DFT code, r²SCAN single point with density of states (12 atoms, 147 k-points, 1,024-point k-mesh for the density of states): 11 s on 16 vCPUs (AMD EPYC)."]}}